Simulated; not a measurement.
{"formula": "I", "space_group": "Cmce", "property": "sound speeds, the Debye temperature, and rough estimates of the thermal conductivity", "method": {"name": "Christoffel's equation for sound, starting from the crystal as relaxed in vdW-DF-cx", "program": "VASP 6.6.1", "run_in": "vdW-DF-cx", "by_quantity": ["Debye temperature, longitudinal speed of sound, transverse speed of sound: vdW-DF-cx, from the elastic constants"], "in_general": "The elastic constants, from strained cells in the ground state's own method, give the speeds and the Debye temperature. Cahill's model gives the conductivity of a glass, and Slack's formula a rough one for the crystal, with no scattering calculated and the anharmonicity guessed from Poisson's ratio. In our test on 51 measured crystals, with r²SCAN's elastic constants, Slack's was typically off by a factor of 2.6, either way. The ground state's own program gives the stresses. Our own scripts fit the elastic constants to them, and apply the published formulas."}, "values": {"longitudinal_sound_speed_of_a_polycrystal_in_km/s": 2.36, "shear_sound_speed_of_a_polycrystal_in_km/s": 1.43, "Debye_mean_of_the_sound_speeds_in_km/s": 1.41, "highest_sound_speed_in_any_direction_in_km/s": 3.68, "lowest_sound_speed_in_any_direction_in_km/s": 0.89, "acoustic_impedance_of_a_polycrystal_in_MRayl": 12.8, "Debye_temperature_from_the_elastic_constants_in_K": 124, "least_lattice_thermal_conductivity_at_300_K_by_Cahill's_model_in_W/(m_K)": 0.25, "lattice_thermal_conductivity_at_300_K_by_Slack's_formula_in_W/(m_K)": 2.0}, "structure": {"cell": {"a": 7.232, "b": 4.454, "c": 9.646}, "sites": [["I", "8f", 0, 0.1739, 0.1225]], "relaxed_in": "vdW-DF-cx", "starting_structure": "a measured one from the Crystallography Open Database"}, "notes_on_the_results": {"notes": ["Sound, from the elastic constants by VASP's vdW-DF-cx: in a polycrystal 2.36 km/s lengthwise and 1.43 in shear, from a bulk modulus of 15.6 GPa, a shear modulus of 11.1 GPa and a density of 5.43 g/cm³. Its acoustic impedance is 12.8 MRayl.", "The three waves' speeds in km/s are 1.89, 1.22 and 0.89 along a; 2.61, 2.28 and 1.22 along b; 3.21, 2.61 and 0.89 along c. Over all directions they range from 0.89 to 3.68.", "Debye temperature: 124 K, from a mean speed of 1.41 km/s, which is over the single crystal's directions and weights the slowest waves most.", "Cahill's model gives 0.25 W/(m K) at 300 K for the conductivity that its lattice would have as a glass, which is roughly the least that it could have.", "Slack's formula gives 2 W/(m K) at 300 K, for 4 atoms in the primitive cell and a Grüneisen parameter of 1.34, which is only guessed from Poisson's ratio, 0.21. No scattering of phonons was calculated."]}, "run_times": {"this_calculation": ["The learned potential PET-OMat, finite-difference Hessian to precondition DFT's relaxation, 7 runs (4 atoms): 9 to 10 s each on 4 vCPUs (AMD EPYC), summing to 65 s.", "VASP, vdW-DF-cx relaxation in a fixed cell for the elastic constants, 7 runs (4 atoms, 384 k-points): from 85 s (2 steps) to 3.2 min (3 steps) on 16 vCPUs, summing to 16 min.", "Together these used 4.4 vCPU-hours."]}}